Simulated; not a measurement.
{"formula": "Hf2Ti3N4", "space_group": "P-3m1", "property": "Bader charges", "method": {"name": "r²SCAN, with Bader's analysis of the density", "program": "our DFT code", "known_error": "In our tests on over 100 crystals, our DFT code's and VASP's mean charges of an element differed by 0.01 e in the median, and by about 0.3 e at most, in perchlorates, where our DFT code's match a calculation with all the electrons."}, "notes": ["Sites are numbered by element in the order of the structure's list, and are given only where an element's atoms differ by 0.05 e or more.", "A Bader charge is not an oxidation state: in a salt it's usually smaller, and in an alloy it also counts how the atoms share the space.", "Our own script averages the atoms' charges, and gives any maximum of the density on a bond between two like atoms of a non-metal or metalloid to those atoms.", "Electrons between the atoms, as in an electride, count as an atom's unless the density has a maximum there.", "The values leave out spin–orbit coupling."], "values": {"mean_charges_e": {"Hf": 2.06, "Ti": 1.2, "N": -1.93}, "charges_of_unlike_sites_e": {"Ti1": 1.8, "Ti2": 0.9}, "mean_basin_volumes_Å3": {"Hf": 10.6, "Ti": 11.7, "N": 11.7}}, "structure": {"cell": {"a": 3.096, "c": 12.427}, "sites": [["Hf", "2d", "1/3", "2/3", 0.2047], ["Ti", "1a", 0, 0, 0], ["Ti", "2d", "1/3", "2/3", 0.5946], ["N", "2c", 0, 0, 0.3108], ["N", "2d", "1/3", "2/3", 0.9022]], "relaxed_in": "r²SCAN", "starting_structure": "a calculated one from the Alexandria database"}, "ground_state": {"method": "r²SCAN", "program": "our DFT code", "energy_above_hull_meV_per_atom": 65, "magnetic_order": "none"}, "run_times": {"this_property": ["Our DFT code, r²SCAN single point with Bader charges (9 atoms, 972 k-points): 27 s on 4 vCPUs (AMD EPYC)."]}}